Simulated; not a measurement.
{"formula": "Ca2GaGe", "space_group": "P2_1/m", "property": "orbital make-up of the electronic states", "method": {"name": "r²SCAN, with Löwdin's projections of the states", "program": "our DFT code", "known_error": "In our tests on 61 crystals, our DFT code and VASP agreed within 0.05 eV on a centre and 1 point on a share nine times in ten, but another choice of orbitals often changes a share by 10 to 60% of itself, and typically moves a centre by 0.1 eV, or by 0.3 for an early metal's d and 0.7 for a metal's p."}, "notes": ["Our DFT code projects the states on free atoms' orbitals, made orthogonal by Löwdin's method, and our own script averages over energy, so counts and shares are approximate.", "A shell's centre is the mean energy of the middle 80% of its filled states, over all its element's atoms, and its marks are the means around their 10% and 90% points. Its count includes its share of the bonds, so a formally empty shell has one too.", "Energies are from the Fermi level, and states are counted down to −17 eV. A shell may have gaps between its marks, so its centre is a mean and needn't be a level. Weight in a distant band can pull a mark far out, and the centre too.", "Densities of states are of both spins, and are converged to about 5%, except beside narrow peaks and in dips. Those at the Fermi level are averaged over about 0.1 eV, so beside a steep edge they take in its tail.", "The rest of the states lies in shells that aren't named, such as most elements' outer s, or in no orbital, as between the atoms. Most metals' empty p shells aren't projected on, so their neighbours' counts and shares take in part of that weight.", "The empty d shell of Ca is projected on for the shares, and not for the counts.", "The d shell of Ca is wide enough to take in part of the neighbours' states, so its weight at the Fermi level can be too high."], "caution": "The crystal's structure or ground state is in some doubt; see the notes after the results.", "values": {"filled_shells": {"Ga 4s": {"electrons_per_atom": 1.4, "centre_eV": -5.83, "lower_mark_eV": -9.2, "upper_mark_eV": -2.3}, "Ga 4p": {"electrons_per_atom": 2.9, "centre_eV": -1.68, "lower_mark_eV": -6.2, "upper_mark_eV": -0.2}, "Ge 4s": {"electrons_per_atom": 1.5, "centre_eV": -8.14, "lower_mark_eV": -9.4, "upper_mark_eV": -4.4}, "Ge 4p": {"electrons_per_atom": 3.7, "centre_eV": -1.99, "lower_mark_eV": -5.0, "upper_mark_eV": -0.7}}, "states_at_the_fermi_level_per_eV_per_atom": 0.37, "mean_states_per_eV_per_atom_in_ranges_from_the_fermi_level": {"−1.5 to 0 eV": 0.62, "−0.3 to 0 eV": 0.56, "0 to 0.3 eV": 0.27, "0 to 1.5 eV": 0.41}, "shares_at_the_fermi_level_percent": {"Ca 3d": 42, "Ga 4p": 36, "Ge 4p": 17, "Ga 4s": 1, "the rest": 4}, "states_at_the_fermi_level_per_eV_per_atom_of_its_element": {"Ca 3d": 0.31, "Ga 4s": 0.013, "Ga 4p": 0.52, "Ge 4s": 0.006, "Ge 4p": 0.25}}, "structure": {"cell": {"a": 5.946, "b": 4.128, "c": 8.67, "beta": 107.35}, "sites": [["Ca", "2e", 0.2055, 0.25, 0.4277], ["Ca", "2e", 0.7129, 0.25, 0.9324], ["Ga", "2e", 0.6403, 0.25, 0.2852], ["Ge", "2e", 0.1487, 0.25, 0.7849]], "relaxed_in": "r²SCAN", "starting_structure": "a calculated one from the Alexandria database"}, "ground_state": {"method": "r²SCAN", "program": "our DFT code", "energy_above_hull_meV_per_atom": 12, "magnetic_order": "none"}, "notes_on_the_results": {"notes": ["Within 1.5 eV of the Fermi level the density of states, per eV and atom and averaged over about 0.1 eV, is highest (0.87) at −1.25 eV. It stays above half of that from −2.28 to −0.73 eV, which reaches beyond those 1.5 eV. Within 1.5 eV of the Fermi level it is lowest (0.20) at +0.35 eV.", "The remaining notes are on the crystal's structure and ground state.", "The crystal lies 12 meV per atom above another structure of this formula, one built by analogy with a form of Ca₂GaSi, in space group Amm2."]}, "run_times": {"this_property": ["Our DFT code, r²SCAN single point with density of states, 2 runs (8 atoms, 270 k-points, 1,536-point k-mesh for the density of states): 34 to 35 s each on 16 vCPUs (AMD EPYC).", "Of these, the runs added for the analysis of the shells (methods run: r²SCAN) used 9.1 vCPU-minutes.", "Of these, the runs added for the analysis of the Fermi level (methods run: r²SCAN) used 9.3 vCPU-minutes.", "A calculation may also rest on runs that weren't added for it."]}}